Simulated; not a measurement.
{"material": "P-3m1 PtTe₂(0001) on I4₁md NbP(001)", "family": "joints between two conductors", "design": {"substrate": "NbP", "film": "PtTe2", "fit": 1}, "method": "One abrupt interface between two stoichiometric slabs in vacuum, at 0 K, with the film strained to the substrate. Indices are on the axes of each space group's standard setting. Each crystal was relaxed beforehand in r²SCAN+rVV10 in VASP. The learned potential PET-MAD ranked its faces and endings, and with D3 chose the arrangement, and but for magnetic metals and some other magnets set the film's thinning and inner displacements and each slab's far face, which DFT holds as they are. On earlier builds of our DFT code (PAW, 480 eV, dipole correction), r²SCAN+rVV10 first relaxed up to 6 Å on each side of the interface, and the same atoms of each slab alone, for up to three pairs of endings. The reported pair is the one that then had the highest work of separation less the cost of its two cuts, which is the potential's less what the bare slabs gain in DFT. The (001) of NbP is cut with its metal outermost. Wherever its bare slab's outer plane isn't yet wholly of P, the method starts that slab again with its outer bilayer slid and turned over, so that each Nb lies over an atom of P in the next bilayer, and each P over one of Nb. The film is then joined to the substrate again. PET-MAD, with D3, tries 48 placings of the two relaxed slabs as rigid bodies, and r²SCAN+rVV10 relaxes the best. That cell ends 0.30 J/m² above the first, so the first is reported. In the reported joined cell, NbP's outer plane is still wholly of Nb. The other bare slab is the search's own, and may not be its lowest.", "check_against_measurements": {"summary": "The works were compared with published values for 30 pairs. The 6 pairs of solid elements, whose values rest on estimated surface energies, were 0.27 J/m² off (root mean square), but the 24 of a metal on a carbide, nitride or boride, mostly measured as liquid drops and then raised by 28% (the median by which the solid metals' calculated surface energies exceed their liquids' measured surface tensions), were 1.3 J/m² too high on average, and their differences hardly beat predicting none (1.15 against 1.26 J/m²). The work functions of 41 faces, nearly all of elements, were 0.31 eV off, and 0.11 eV too low on average. Works between other compounds, and the distance, are unchecked. About a fifth of the library was added after this comparison: most of its magnets, ordered alloys and semimetals, every crystal of over 24 atoms, and those with Pr, Nd or a noble gas.", "properties": {"work of separation": {"bar": "missed, with an error in a change of 1.18 J/m², against a bar of 0.45 and 1.44 for predicting no change", "least_change_taken_as_resolved": "1.45 J/m²"}, "contact potential": {"bar": "missed, with an error in a change of 0.41 eV, against a bar of 0.30 and 0.82 for predicting no change", "least_change_taken_as_resolved": "0.45 eV"}}}, "warnings": ["Nothing tests how far the two crystals would react in time, or whether this interface could be grown. Other faces, endings or oxygen contents can give very different values."], "caution": "Some of these results are doubtful; see the notes after them.", "substrate": {"formula": "NbP", "space_group": "I4_1md", "lattice_lengths_A": [3.334, 3.334, 11.399], "face": "(001)", "cells_in_the_ending": 1, "outer_planes_before_relaxing": "Nb, P at 0.9 Å, Nb at 2.8 Å", "on_the_relaxed_bare_face": "each element's outermost atom lies at a depth of 0.0 Å for P and 0.9 Å for Nb", "bare_work_function_eV": 4.59}, "film": {"formula": "PtTe2", "space_group": "P-3m1", "lattice_lengths_A": [4.042, 4.042, 5.304], "face": "(0001)", "cells_in_the_ending": 1, "outer_planes_before_relaxing": "Te, Pt at 1.4 Å, Te at 2.7 Å", "on_the_relaxed_bare_face": "each element's outermost atom lies at a depth of 0.0 Å for Te and 1.4 Å for Pt", "note": "The lattice lengths are the unstrained crystal's, and the bare levels the strained film's.", "bare_work_function_eV": 4.46}, "fit": "5 cells of PtTe₂(0001) on 6 of NbP(001), with [1-100] along [010], in 66.7 Å² and 105 atoms; the film is strained by −1.0% and −4.8% in the plane and +5.1% along its normal", "values": {"work_of_separation_J_per_m2": 0.88, "shortest_distance_across_A": 2.92, "contact_potential_eV": -0.13}, "standard_errors": {}, "definitions": {"work_of_separation_J_per_m2": "The energy to part the interface into two relaxed slabs, with the film still strained.", "shortest_distance_across_A": "The shortest distance between an atom of the substrate and one of the film.", "contact_potential_eV": "The film's work function less the substrate's, on the bare faces that join."}, "search": ["the learned potential PET-MAD, with D3's dispersion, relaxed 32 placings, and has a work of separation of 2.38 J/m² for this one, against its own bare slabs", "NbP ends, before relaxing and in one cell of its face, in Nb, P at 0.9 Å, Nb at 2.8 Å", "PtTe₂ ends, before relaxing and in one cell of its face, in Te, Pt at 1.4 Å, Te at 2.7 Å"], "other_endings": [], "bonding": "shortest distance across 2.92 Å (Te–Nb, the film's atom first); contacts within 1.17 times their covalent radii and 0.7 Å of both atoms' shortest: Te–Nb 21.0 per nm² at 2.92–3.23 Å", "structure": {"cell_A": [[-6.669, 0.0, 0.0], [-3.334, -10.003, 0.0], [0.0, 0.0, 43.2]], "symbols": "P Nb P Nb P Nb P Nb P Nb P Nb P Nb P Nb P Nb P Nb P Nb P Nb P Nb P Nb P Nb P Nb P Nb P Nb P Nb P Nb P Nb P Nb P Nb P Nb P Nb P Nb P Nb P Nb P Nb P Nb Te Pt Te Te Pt Te Te Pt Te Te Pt Te Te Pt Te Te Pt Te Te Pt Te Te Pt Te Te Pt Te Te Pt Te Te Pt Te Te Pt Te Te Pt Te Te Pt Te Te Pt Te", "substrate_atoms": 60, "positions_from_the_learned_potential_A": [[-5.0, -5.01, 7.31], [-3.33, -3.34, 8.19], [-6.67, -5.01, 10.13], [-5.0, -3.34, 11.09], [-6.67, -6.67, 12.98], [-5.0, -5.0, 13.92], [-5.01, -6.66, 15.82], [-3.34, -5.0, 16.78], [-5.02, -4.98, 18.68], [-3.35, -3.3, 19.5], [-5.0, -1.68, 7.31], [-3.33, -0.01, 8.19], [-6.67, -1.67, 10.13], [-5.0, -0.01, 11.09], [-6.67, -3.33, 12.98], [-5.0, -1.67, 13.92], [-5.01, -3.33, 15.83], [-3.32, -1.66, 16.77], [-5.03, -1.64, 18.59], [-6.71, -9.99, 19.56], [-8.34, -5.01, 7.31], [-6.67, -3.34, 8.19], [-3.33, -5.01, 10.13], [-1.67, -3.34, 11.09], [-3.33, -6.67, 12.98], [-1.67, -5.0, 13.92], [-8.34, -6.67, 15.83], [-6.68, -5.0, 16.78], [-1.68, -5.02, 18.67], [-6.68, -3.32, 19.56], [-1.67, -1.68, 7.31], [-6.67, -0.01, 8.19], [-3.33, -1.67, 10.13], [-1.67, -0.01, 11.09], [-3.33, -3.33, 12.98], [-1.67, -1.67, 13.92], [-1.68, -3.34, 15.82], [-6.7, -1.66, 16.77], [-1.65, -1.64, 18.71], [-9.95, -10.0, 19.67], [-5.0, -8.34, 7.31], [-3.33, -6.68, 8.19], [-6.67, -8.34, 10.13], [-5.0, -6.68, 11.09], [-6.67, -10.0, 12.98], [-5.0, -8.34, 13.92], [-1.67, -0.0, 15.81], [-3.36, -8.34, 16.77], [-4.99, -8.35, 18.71], [-3.35, -6.67, 19.57], [-8.34, -8.34, 7.31], [-6.67, -6.68, 8.19], [-3.33, -8.34, 10.13], [-8.33, -6.68, 11.09], [-10.0, -10.0, 12.98], [-8.34, -8.34, 13.92], [-5.01, -0.0, 15.82], [-6.65, -8.34, 16.77], [-8.36, -8.35, 18.59], [-6.68, -6.69, 19.5], [-6.96, -2.01, 35.89], [-5.88, -0.01, 34.44], [-1.47, -0.01, 33.02], [-7.11, -2.01, 30.24], [-6.02, -0.01, 28.81], [-1.6, -0.01, 27.38], [-7.08, -2.04, 24.77], [-6.1, -0.01, 23.3], [-1.81, -0.01, 21.94], [-3.63, -4.01, 35.89], [-2.55, -2.01, 34.44], [-4.8, -2.01, 33.02], [-3.78, -4.01, 30.24], [-2.69, -2.01, 28.81], [-4.93, -2.01, 27.38], [-3.88, -4.01, 24.71], [-2.75, -2.01, 23.43], [-5.05, -2.0, 21.57], [-3.63, -8.02, 35.89], [-2.55, -6.02, 34.44], [-4.8, -6.01, 33.02], [-3.78, -8.01, 30.24], [-2.69, -6.01, 28.81], [-4.93, -6.01, 27.38], [-3.74, -7.98, 24.76], [-2.76, -6.05, 23.22], [-5.15, -6.12, 21.82], [-6.96, -6.01, 35.89], [-5.88, -4.01, 34.44], [-1.47, -4.01, 33.02], [-7.11, -6.01, 30.24], [-6.02, -4.01, 28.81], [-1.6, -4.01, 27.38], [-7.23, -6.01, 24.71], [-6.09, -3.98, 23.23], [-1.81, -3.9, 21.82], [-3.63, -0.01, 35.89], [-5.88, -8.02, 34.44], [-8.13, -8.01, 33.02], [-3.78, -0.01, 30.24], [-6.02, -8.01, 28.81], [-8.27, -8.01, 27.38], [-3.89, -0.01, 24.76], [-6.09, -8.01, 23.43], [-8.38, -8.04, 21.55]], "relaxed_positions_A": [[-5.0, -5.01, 7.31], [-3.33, -3.34, 8.19], [-6.67, -5.01, 10.13], [-5.0, -3.34, 11.09], [-6.67, -6.67, 12.98], [-5.0, -5.0, 13.92], [-5.01, -6.66, 15.83], [-3.34, -5.0, 16.79], [-5.01, -4.99, 18.69], [-3.36, -3.33, 19.57], [-5.0, -1.68, 7.31], [-3.33, -0.01, 8.19], [-6.67, -1.67, 10.13], [-5.0, -0.01, 11.09], [-6.67, -3.33, 12.98], [-5.0, -1.67, 13.92], [-5.0, -3.33, 15.82], [-3.32, -1.67, 16.79], [-5.02, -1.66, 18.62], [-6.74, -10.0, 19.58], [-8.34, -5.01, 7.31], [-6.67, -3.34, 8.19], [-3.33, -5.01, 10.13], [-1.67, -3.34, 11.09], [-3.33, -6.67, 12.98], [-1.67, -5.0, 13.92], [-8.34, -6.67, 15.83], [-6.67, -5.0, 16.79], [-1.67, -5.01, 18.69], [-6.65, -3.33, 19.62], [-1.67, -1.68, 7.31], [-6.67, -0.01, 8.19], [-3.33, -1.67, 10.13], [-1.67, -0.01, 11.09], [-3.33, -3.33, 12.98], [-1.67, -1.67, 13.92], [-1.67, -3.34, 15.83], [-6.68, -1.67, 16.78], [-1.66, -1.66, 18.72], [-9.91, -10.01, 19.67], [-5.0, -8.34, 7.31], [-3.33, -6.68, 8.19], [-6.67, -8.34, 10.13], [-5.0, -6.68, 11.09], [-6.67, -10.0, 12.98], [-5.0, -8.34, 13.92], [-1.67, 0.0, 15.83], [-3.35, -8.34, 16.78], [-5.0, -8.34, 18.72], [-3.31, -6.67, 19.62], [-8.34, -8.34, 7.31], [-6.67, -6.68, 8.19], [-3.33, -8.34, 10.13], [-8.33, -6.68, 11.09], [-10.0, -10.0, 12.98], [-8.34, -8.34, 13.92], [-5.0, 0.0, 15.82], [-6.66, -8.34, 16.79], [-8.35, -8.34, 18.62], [-6.7, -6.67, 19.57], [-6.89, -2.02, 35.95], [-5.8, -0.03, 34.5], [-1.39, -0.02, 33.07], [-7.03, -2.02, 30.3], [-5.94, -0.02, 28.87], [-1.52, -0.02, 27.43], [-7.04, -2.05, 24.85], [-6.05, -0.0, 23.49], [-1.72, -0.01, 21.97], [-3.55, -4.03, 35.95], [-2.47, -2.03, 34.5], [-4.72, -2.02, 33.07], [-3.7, -4.02, 30.3], [-2.61, -2.02, 28.87], [-4.86, -2.02, 27.43], [-3.81, -3.97, 24.8], [-2.67, -2.01, 23.48], [-4.97, -1.94, 21.63], [-3.55, -8.03, 35.95], [-2.47, -6.03, 34.5], [-4.72, -6.03, 33.07], [-3.7, -8.02, 30.3], [-2.61, -6.02, 28.87], [-4.86, -6.02, 27.43], [-3.7, -7.97, 24.86], [-2.7, -6.02, 23.42], [-5.06, -6.07, 21.9], [-6.89, -6.03, 35.95], [-5.8, -4.03, 34.5], [-1.39, -4.02, 33.07], [-7.03, -6.02, 30.3], [-5.94, -4.02, 28.87], [-1.52, -4.02, 27.43], [-7.13, -6.05, 24.8], [-6.04, -4.0, 23.41], [-1.72, -3.96, 21.9], [-3.55, -0.02, 35.95], [-5.8, -8.03, 34.5], [-8.06, -8.03, 33.07], [-3.7, -0.02, 30.3], [-5.94, -8.02, 28.87], [-8.19, -8.02, 27.43], [-3.79, -0.01, 24.82], [-5.99, -8.01, 23.49], [-8.31, -8.07, 21.62]], "largest_force_eV_per_A": 0.01}, "notes_on_the_results": {"warnings": ["Alone, the slab of NbP has rearranged, moving an atom of Nb by 2.0 Å. Its bare levels are that slab's, and the work is measured against it.", "The new slab is one more start, and not a search of the face's reconstructions, and the second joined cell is one more placing. A lower joined cell would have a higher work, and could have another line-up and dipole. The comparison with measurements had each search's own bare slabs and joined cell, so it doesn't test a work that is found this way."]}, "run_times": ["structure search with the learned potential PET-MAD and D3 (105 atoms): 85 s on 16 vCPUs (Intel Xeon).", "r²SCAN+rVV10 relaxation of a slab in our DFT code, 3 runs (45 to 105 atoms): 60 to 700 s each on 16 vCPUs (AMD EPYC, Intel Xeon).", "r²SCAN+rVV10 single point of a slab in our DFT code, 3 runs (45 to 105 atoms): 44 to 263 s each on 16 vCPUs (AMD EPYC).", "r²SCAN+rVV10 single point of a slab in our DFT code, 2 runs (105 atoms): 192 to 339 s each on 32 vCPUs (AMD EPYC, Intel Xeon).", "r²SCAN+rVV10 single point of a slab in our DFT code, 2 runs (60 atoms): 60 to 138 s each on 16 vCPUs (AMD EPYC, Intel Xeon).", "r²SCAN+rVV10 single point of a slab in our DFT code (45 atoms): 129 s on 8 vCPUs (AMD EPYC).", "r²SCAN+rVV10 relaxation of a slab in our DFT code, 2 runs (60 to 105 atoms): 90 to 1,220 s each on 16 vCPUs (AMD EPYC, Intel Xeon).", "search of a film's placings with the learned potential PET-MAD and D3 (105 atoms): 52 s on 16 vCPUs (Intel Xeon)."]}